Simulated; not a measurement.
{"material": "AgMg(110) on TiN(110) (rock salt structure)", "family": "metal films on conducting carbides and nitrides", "design": {"metal": "AgMg(110)", "substrate": "TiN(110)"}, "interface": "AgMg(110) on TiN(110) (rock salt structure)", "metal_structure": "caesium chloride", "model": "A clean film on a clean face, at 0 K. It is strained to a common cell with at least six of its atoms to a layer, and never to a smaller one or a multiple of that, even where the two lattices match, so it usually meets the face at many different sites. The work of adhesion is the work to part them, or twice the metal's surface energy if that is less. The contact angle follows from it by the Young–Dupré equation.", "method": "r²SCAN+rVV10 with PAW at 450 eV, in the DFT code. The learned potential PET-MAD searched for the face's reconstruction and the film's placing, and DFT relaxed the lowest that it found, with the ceramic's lower half held and the film's outer layers rigid. There is no dipole correction. Each material's crystal and surface energy, and an insulator's band edges, were calculated once beforehand, and aren't among this design's timed runs.", "check_against_measurements": {"summary": "The work of adhesion was compared with published wetting, mostly read at second hand (Samsonov 1980, Xiao 1996, Nicholas 1998, Frage 2002, and others). Nearly all is of liquid drops, whose works were divided by 0.78, the median ratio of the liquids' measured tensions to the calculated surface energies. Only six pairs on these crystals were scored, too few for a verdict. Changes between Ag, Cu, Co and Ni on TiN were 0.89 J/m² off, against 1.68 for predicting none. The one change of substrate was 2.7 J/m² off, against a single doubtful angle for Co on ZrN, so the least change is supported only for a change of metal. On TiN and TiC, Ag, Cu, Co and Sn came out 0.5 to 1.2 J/m² too high. Pairs that reacted in the laboratory or were disputed were left out, though some are allowed here, such as Co on TiC. The angle was not scored, and the height is unchecked. Those six are all on the rock salt structure. Two that were found later, Cu on Mo₂C and Ag on Ti₂SnC, were missed by 0.1 and 0.2 J/m². The second was calculated to wet fully, so its value is just twice silver's surface energy. The other structures are unchecked, as are films of Sb, Bi and compounds.", "properties": {"work of adhesion": {"bar": "missed, with an error in a change of 1.30 J/m² where at most 0.45 was allowed, on 4 independent changes where 8 were needed", "least_change_taken_as_resolved": "1.5 J/m²"}}}, "known_limit": "The work to part is the strained film's, while the metal's surface energy is the unstrained one. The contact angle, the cap on the work of adhesion and any interface energy therefore mix the two, and may be biased where the strain changes the film's area by over 5%, as it does in this cell. The size of that bias wasn't calculated.", "warnings": ["The film is perfectly ordered, and none of its elements is let gather at a face. Its contact angle is only formal."], "caution": "Some of these results are doubtful; see the notes after them.", "work_of_adhesion_J_per_m2": 2.18, "work_to_part_J_per_m2": 2.58, "work_to_part_before_sides_relax_J_per_m2": 3.27, "work_to_part_by_PET_MAD_J_per_m2": 2.39, "given_back_as_sides_relax_J_per_m2": {"film": 0.55, "ceramic": 0.14}, "contact_angle_degrees": 0, "metal_surface_energy_J_per_m2": 1.09, "ceramic_surface_energy_mean_of_both_faces_J_per_m2": 3.23, "first_layer_above_highest_ceramic_atom_angstrom": 1.94, "first_layer_to_nearest_ceramic_atom": {"Ag–Ti": {"least_angstrom": 2.84, "mean_angstrom": 2.85, "film_atoms": 3, "film_atoms_near_the_least": 3, "near_means_within_angstrom": 0.35}, "Ag–N": {"least_angstrom": 2.79, "mean_angstrom": 3.21, "film_atoms": 3, "film_atoms_near_the_least": 1, "near_means_within_angstrom": 0.35}, "Mg–Ti": {"least_angstrom": 2.84, "mean_angstrom": 2.93, "film_atoms": 3, "film_atoms_near_the_least": 3, "near_means_within_angstrom": 0.35}, "Mg–N": {"least_angstrom": 2.15, "mean_angstrom": 2.16, "film_atoms": 3, "film_atoms_near_the_least": 3, "near_means_within_angstrom": 0.35}}, "in_the_top_angstrom_of_a_cell_of_the_bare_face": "1 N and 1 Ti", "area_angstrom2": 50.5, "film_principal_strains": [0.0493, 0.0493], "angle_as_laid_between_film_shortest_in_plane_bond_and_face_shortest_repeat_degrees": 0.0, "k_mesh": [4, 3, 1], "crystals": ["AgMg is indexed in Pm-3m, with a = 3.288 Å, as DFT relaxed it. It started from the Crystallography Open Database's entry 1509456, which PET-MAD relaxed first."], "structure_relaxed_by_PET_MAD": {"cell_angstrom": [[5.975, 0.0, 0.0], [0.0, 8.45, 0.0], [0.0, 0.0, 27.374]], "elements": ["Ti", "Ti", "Ti", "Ti", "N", "N", "N", "N", "Ti", "Ti", "Ti", "Ti", "N", "N", "N", "N", "Ti", "Ti", "Ti", "Ti", "N", "N", "N", "N", "Ti", "Ti", "Ti", "Ti", "N", "N", "N", "N", "Ti", "Ti", "Ti", "Ti", "N", "N", "N", "N", "Ti", "Ti", "Ti", "Ti", "N", "N", "N", "N", "Mg", "Mg", "Mg", "Ag", "Ag", "Ag", "Mg", "Mg", "Mg", "Ag", "Ag", "Ag", "Mg", "Mg", "Mg", "Ag", "Ag", "Ag", "Mg", "Mg", "Mg", "Ag", "Ag", "Ag"], "positions_angstrom": [[1.494, 2.112, 5.639], [1.494, 6.337, 5.639], [4.481, 2.112, 5.639], [4.481, 6.337, 5.639], [1.494, 0.001, 5.5], [1.494, 4.226, 5.5], [4.481, 0.001, 5.5], [4.481, 4.226, 5.5], [5.974, 8.45, 6.86], [5.974, 4.225, 6.86], [2.987, 8.45, 6.86], [2.987, 4.225, 6.86], [5.975, 2.112, 6.949], [5.975, 6.338, 6.949], [2.988, 2.112, 6.949], [2.988, 6.338, 6.949], [1.494, 2.113, 8.447], [1.494, 6.338, 8.447], [4.481, 2.113, 8.447], [4.481, 6.338, 8.447], [1.494, 0.0, 8.447], [1.494, 4.225, 8.447], [4.481, 0.0, 8.447], [4.481, 4.225, 8.447], [-0.003, -0.001, 9.987], [0.001, 4.228, 9.937], [2.982, -0.0, 9.986], [2.986, 4.227, 9.937], [0.008, 2.107, 9.944], [0.002, 6.344, 9.964], [2.981, 2.108, 9.944], [2.987, 6.344, 9.965], [1.489, 2.101, 11.529], [1.492, 6.35, 11.527], [4.481, 2.101, 11.458], [4.477, 6.352, 11.523], [1.487, 8.452, 11.504], [1.499, 4.221, 11.406], [4.475, 8.448, 11.491], [4.486, 4.227, 11.403], [-0.022, 8.479, 12.903], [0.012, 4.205, 12.762], [2.988, 8.494, 12.901], [2.993, 4.193, 12.764], [5.953, 2.141, 12.91], [5.974, 6.299, 12.996], [3.018, 2.14, 12.916], [2.992, 6.297, 12.989], [4.574, 10.946, 14.542], [7.489, 14.673, 14.534], [4.479, 14.449, 14.55], [7.594, 11.774, 15.09], [7.3, 8.827, 15.383], [4.264, 16.971, 15.443], [7.175, 13.004, 17.363], [3.021, 10.189, 17.297], [5.604, 15.732, 17.342], [4.189, 12.914, 17.084], [5.896, 10.388, 17.159], [8.576, 15.472, 17.152], [5.324, 11.587, 19.55], [7.316, 17.22, 19.55], [3.332, 14.404, 19.55], [6.32, 14.404, 19.55], [8.312, 11.587, 19.55], [4.328, 17.22, 19.55], [7.316, 12.995, 21.874], [3.332, 10.178, 21.874], [5.324, 15.812, 21.874], [4.328, 12.995, 21.874], [6.32, 10.178, 21.874], [8.312, 15.812, 21.874]]}, "structure_relaxed_by_DFT": {"cell_angstrom": [[5.975, 0.0, 0.0], [0.0, 8.45, 0.0], [0.0, 0.0, 27.374]], "elements": ["Ti", "Ti", "Ti", "Ti", "N", "N", "N", "N", "Ti", "Ti", "Ti", "Ti", "N", "N", "N", "N", "Ti", "Ti", "Ti", "Ti", "N", "N", "N", "N", "Ti", "Ti", "Ti", "Ti", "N", "N", "N", "N", "Ti", "Ti", "Ti", "Ti", "N", "N", "N", "N", "Ti", "Ti", "Ti", "Ti", "N", "N", "N", "N", "Mg", "Mg", "Mg", "Ag", "Ag", "Ag", "Mg", "Mg", "Mg", "Ag", "Ag", "Ag", "Mg", "Mg", "Mg", "Ag", "Ag", "Ag", "Mg", "Mg", "Mg", "Ag", "Ag", "Ag"], "positions_angstrom": [[1.494, 2.112, 5.639], [1.494, 6.337, 5.639], [4.481, 2.112, 5.639], [4.481, 6.337, 5.639], [1.494, 0.001, 5.5], [1.494, 4.226, 5.5], [4.481, 0.001, 5.5], [4.481, 4.226, 5.5], [5.974, 8.45, 6.86], [5.974, 4.225, 6.86], [2.987, 8.45, 6.86], [2.987, 4.225, 6.86], [5.975, 2.112, 6.949], [5.975, 6.338, 6.949], [2.988, 2.112, 6.949], [2.988, 6.338, 6.949], [1.494, 2.113, 8.447], [1.494, 6.338, 8.447], [4.481, 2.113, 8.447], [4.481, 6.338, 8.447], [1.494, 0.0, 8.447], [1.494, 4.225, 8.447], [4.481, 0.0, 8.447], [4.481, 4.225, 8.447], [0.0, 0.006, 10.002], [0.004, 4.223, 9.966], [2.984, 0.0, 10.004], [2.988, 4.228, 9.968], [0.006, 2.112, 9.941], [0.002, 6.343, 9.957], [2.982, 2.112, 9.94], [2.986, 6.343, 9.957], [1.494, 2.101, 11.515], [1.495, 6.356, 11.496], [4.482, 2.102, 11.442], [4.479, 6.357, 11.484], [1.487, 8.457, 11.497], [1.501, 4.226, 11.414], [4.475, 8.452, 11.488], [4.488, 4.231, 11.413], [-0.02, 8.49, 12.887], [0.018, 4.208, 12.767], [2.983, 8.502, 12.89], [2.994, 4.196, 12.771], [5.957, 2.142, 12.897], [5.974, 6.306, 12.967], [3.021, 2.143, 12.909], [2.992, 6.305, 12.966], [4.578, 10.938, 14.525], [7.484, 14.664, 14.519], [4.484, 14.473, 14.516], [7.615, 11.688, 15.074], [7.314, 8.808, 15.373], [4.277, 16.976, 15.431], [7.198, 12.993, 17.303], [3.035, 10.188, 17.273], [5.596, 15.733, 17.316], [4.208, 12.927, 17.034], [5.928, 10.35, 17.166], [8.567, 15.529, 17.172], [5.31, 11.572, 19.47], [7.301, 17.206, 19.47], [3.318, 14.389, 19.47], [6.306, 14.389, 19.47], [8.297, 11.572, 19.47], [4.314, 17.206, 19.47], [7.302, 12.981, 21.794], [3.318, 10.164, 21.794], [5.31, 15.797, 21.794], [4.314, 12.981, 21.794], [6.306, 10.164, 21.794], [8.297, 15.797, 21.794]]}, "work_of_adhesion_is_capped": "The calculated work to part is larger than the metal's own work of cohesion, so the work of adhesion is the latter. The work to part is the interface's, and a margin of under about 0.1 J/m² doesn't settle which would break first.", "notes_on_the_results": {"warnings": ["The first layer's atoms have moved sideways against one another by 1.5 Å in rms, so that layer has turned or rearranged under the rest of the film, and the results are for that structure. In PET-MAD this placing takes 2.39 J/m² to part, against a median of 2.01 for all 16.", "Relaxed from where they part, the two sides would give 2.75 J/m². The work to part is less, since a side lies lower when it's relaxed as it was first made."]}, "run_times": ["search of a film's placings with PET-MAD (72 atoms): 68 s on 16 vCPUs (AMD EPYC).", "r²SCAN+rVV10 relaxation of a slab, 5 runs (24 to 72 atoms): 48 to 296 s each on 16 vCPUs (AMD EPYC, Intel Xeon)."]}